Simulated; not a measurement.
{"formula": "Cr2AlSi3", "space_group": "P4mm", "property": "band gap", "method": {"name": "HSE06, without phonons or spin–orbit coupling", "program": "dft", "known_error": "In our tests HSE06 and r²SCAN disagreed on which magnets are half-metals, as on Co₂MnSi and Co₂FeSi, and we have no test of one spin's gap against measurement."}, "notes": ["HSE06 exaggerates a metal's splitting of the spins, and can make a half-metal of one that really has no such gap, or no moments.", "The remaining notes are on the crystal's structure and ground state.", "r²SCAN puts the magnetic metals Cr, Fe and Co too low in energy beside many of their compounds, so one that has been made can seem unstable, most of all where that element is among its competing phases.", "r²SCAN can give a metal moments that are too large, or that the real one lacks, and can choose the wrong order."], "caution": "The crystal's structure or ground state is in some doubt; see the notes after the results.", "structure": {"cell": {"a": 3.059, "c": 7.769}, "sites": [["Cr", "1a", 0, 0, 0], ["Cr", "1b", 0.5, 0.5, 0.4775], ["Al", "1a", 0, 0, 0.6554], ["Si", "1a", 0, 0, 0.3295], ["Si", "1b", 0.5, 0.5, 0.1573], ["Si", "1b", 0.5, 0.5, 0.8388]], "relaxed_in": "r²SCAN", "starting_structure": "a guess, made by putting other elements into another crystal's structure, and relaxing or resizing it with learned potentials"}, "values": {"band_gap_eV": 0.0, "gap_of_one_spin_eV": 1.47, "sizes_of_the_largest_moments_within_atomic_spheres_μB": {"Cr": 0.99}}, "ground_state": {"method": "r²SCAN", "program": "dft", "energy_above_hull_meV_per_atom": 43, "band_gap_eV": 0.0, "magnetic_order": "ferromagnetic", "kind_of_order_is_decided_in_this_method": false}, "notes_on_the_results": {"notes": ["It is a half-metal in HSE06: the majority spin has a gap of 1.47 eV, with the Fermi level about 0.5 eV above the gap's lower edge.", "In r²SCAN it isn't a half-metal.", "The remaining notes are on the crystal's structure and ground state.", "The magnetic order is undecided, since the lowest states are too close to rank with confidence."]}, "run_times": {"this_property": ["HSE06 single point with band energies (6 atoms, 200 k-points, bands at 6 k-points, spin-polarised): 25 s on 16 vCPUs (AMD EPYC).", "HSE06 single point (6 atoms, 200 k-points, spin-polarised): 25 s on 16 vCPUs (AMD EPYC).", "Together these used 13 vCPU-minutes."]}}